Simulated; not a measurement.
{"reaction": "Lu(OH)3 → Lu(OH)2 + OH", "what": "Loss of OH from trihydroxolutetium as a radical, in the gas", "ligands": {"OH": "hydroxo"}, "about": "Each species is calculated as one uncharged molecule in vacuum, in its lowest form found, whatever its form in a real solid, liquid or vapour. Molecules are chosen to fill series, and some have never been made.", "series": ["Loss of OH from M(OH)3 as a radical, in the gas", "Loss of X from LuX3 as a radical, in the gas"], "method": {"program": "The DFT code, in Gaussian basis sets, with all electrons and scalar relativity (X2C).", "structures": "Shapes, conformers and spins were searched with the learned potential OrbMol-v2. The lowest few of each spin were then relaxed in PBE0-D3(BJ), which also gave the harmonic vibrations. That used x2c-TZVPPall on C and H, and the energies' basis on other atoms.", "energies": "Single points on those structures, each with a search for lower electronic states, in x2c-TZVPPall (quadruple zeta from K on) with added diffuse functions, and with no counterpoise correction. Open shells are unrestricted, and so is a singlet where that lowers it. Each species has the spin that is lowest in ωB97M-V, which is the main method. ωB97M(2) is a double hybrid. Its second-order term can fail badly for a partly filled d shell, above all in the first row.", "CCSD(T)": "On restricted Hartree–Fock orbitals, in x2c-TZVPPall, plus MP2's change on going to x2c-QZVPPall with added diffuse functions. Hf to Hg instead have cc-pwCVTZ-PP and cc-pwCVQZ-PP, with core potentials. The valence is correlated, with any shells just under it, and the rest is frozen. It isn't extrapolated to a complete basis.", "thermal_terms": "An ideal gas at 1 bar, of rigid rotors with PBE0-D3(BJ)'s unscaled harmonic vibrations. The entropy of modes under about 100 cm⁻¹ is damped by Grimme's formula. Only one conformer counts, so entropies and free energies of floppy molecules are rough. All the methods share these terms, and the spin–orbit shift.", "charges_and_bond_orders": "Intrinsic charges and spin populations come from the DFT code's own form of intrinsic atomic orbitals, and bond orders are Wiberg–Mayer indices in similar orbitals.", "spin_orbit_coupling": "Its shift is that of self-consistent two-component PBE0, in a triple-zeta basis with spin–orbit core potentials on heavy atoms. A light degenerate radical has its first-order lowering instead, and a free F, Cl or Br atom has its hydride's shift plus that lowering (an atom's from the DFT code's built-in PBE atom)."}, "check_against_measurements": "This reaction counts as unchecked, as the check had too few cases like it. On 30 measured transition metals' bond enthalpies (nearly all to F, Cl or methyl, and none of them to Zr or Hf), ωB97M-V is off by a mean of 18 kJ/mol (4.8%), and passes the marks that were set beforehand.", "check_of_the_search": "Of 139 random reactions that were searched again, with 2.5 times the effort and other random starts, 0 of 263 species and 2 of 32 saddles came out over 4 kJ/mol lower. The largest fall in a barrier was 41 kJ/mol (13%). The reaction enthalpies moved by a mean of 0.1 kJ/mol (0.04%). That leaves out 1 whose repeat hadn't ended.", "products_less_reactants": {"enthalpy_at_298_K_kJ_per_mol": {"ωB97M-V": 505.2, "PBE0-D3(BJ)": 479.6, "r²SCAN-D4": 487.8, "ωB97M(2)": 489.4, "CCSD(T)": 499.2}, "agreement": "The 5 values agree on its sign. They span 26 kJ/mol, or 5% of ωB97M-V's.", "its_parts_kJ_per_mol": {"ωB97M-V electronic energy": 513.7, "spin–orbit shift": -1.3, "PBE0-D3(BJ) zero-point energy": -9.2, "heating to 298 K": 2.0}, "PBE0-D3(BJ)_entropy_at_298_K_J_per_mol_K": 143, "ωB97M-V_Gibbs_energy_at_1_bar_kJ_per_mol": {"298 K": 463, "500 K": 433, "700 K": 403}, "D3(BJ)_dispersion's_part_of_PBE0's_value_kJ_per_mol": 2.6}, "the_broken_bond_in_PBE0-D3(BJ)": {"ligand": "OH", "distances_Å": {"Lu–O": 1.988}, "bond_order": 0.94, "relaxed_force_constant_N_per_m": 328, "ligand's_intrinsic_charge_e": -0.47, "ligand's_Bader_charge_e": -0.76, "electronic_energy_to_part_the_unrelaxed_fragments_kJ_per_mol": 493, "their_relaxation_afterwards_kJ_per_mol": {"the rest": -5, "the ligand": -1}}, "ceilings_on_the_rate": {"method": "A rough ceiling, as no path was searched: the equilibrium constant, times the rate at which the two products would rejoin if every collision of hard spheres 5 Å across did so, and at most kT/h. A barrier to rejoining, a change of spin or the need to line up makes the real rate lower, perhaps by powers of ten. It's the forward rate alone, in the high-pressure limit, so a small molecule at a reactor's pressure can be far slower, and a surface far faster. The rates aren't checked against measurements, and an error of 10 kJ/mol changes one 8-fold at 300 °C. The methods share their entropies, whose error can be tenfold too, and isn't in the spread.", "200 °C": {"log10_of_the_rate_per_s": {"ωB97M-V": -38.2, "PBE0-D3(BJ)": -35.4, "r²SCAN-D4": -36.3, "ωB97M(2)": -36.5, "CCSD(T)": -37.6}, "spread_across_methods_in_powers_of_ten": 2.8, "in_ωB97M-V": {"set_by": "the products' parting", "ΔH_kJ_per_mol": 504, "log10_of_the_prefactor_of_exp(−ΔH/RT)_per_s": 17.4}}, "300 °C": {"log10_of_the_rate_per_s": {"ωB97M-V": -28.5, "PBE0-D3(BJ)": -26.2, "r²SCAN-D4": -26.9, "ωB97M(2)": -27.1, "CCSD(T)": -28.0}, "spread_across_methods_in_powers_of_ten": 2.3, "in_ωB97M-V": {"set_by": "the products' parting", "ΔH_kJ_per_mol": 503, "log10_of_the_prefactor_of_exp(−ΔH/RT)_per_s": 17.3}}, "400 °C": {"log10_of_the_rate_per_s": {"ωB97M-V": -21.7, "PBE0-D3(BJ)": -19.7, "r²SCAN-D4": -20.4, "ωB97M(2)": -20.5, "CCSD(T)": -21.2}, "spread_across_methods_in_powers_of_ten": 2.0, "in_ωB97M-V": {"set_by": "the products' parting", "ΔH_kJ_per_mol": 502, "log10_of_the_prefactor_of_exp(−ΔH/RT)_per_s": 17.2}}}, "species": [{"species": "Lu(OH)3", "name": "trihydroxolutetium", "formula": "H3LuO3", "spin": "singlet", "starts_relaxed": {"by the learned potential": 32, "by DFT, until clearly higher": 3}, "in_PBE0-D3(BJ)": {"bonds_to_the_centre": [{"ligand": "OH", "count": 3, "distances_Å": {"Lu–O": 1.988}, "bond_order": 0.94, "relaxed_force_constant_N_per_m": 328, "ligand's_intrinsic_charge_e": -0.47}], "angles_degrees": {"O–Lu–O": [120]}, "centre's_charge_e": {"intrinsic": 1.42, "Bader": 2.26}, "dipole_moment_D": 0.01, "highest_filled_level_eV": -7.91, "orbital_gap_eV": 6.4, "zero_point_energy_kJ_per_mol": 95.9, "entropy_at_298_K_J_per_mol_K": 355, "strongest_harmonic_infrared_bands_[cm⁻¹,km/mol]": [[145, 16], [232, 446], [396, 394], [603, 397], [4036, 342]], "atoms_Å": "Lu 0.000 0.000 0.000; O -1.141 -1.076 -1.222; H -1.685 -1.589 -1.807; O -0.742 1.618 0.887; H -1.099 2.387 1.314; O 1.884 -0.539 0.336; H 2.784 -0.796 0.493"}}, {"species": "Lu(OH)2", "name": "dihydroxolutetium", "formula": "H2LuO2", "spin": "doublet", "⟨S²⟩_in_ωB97M-V": 0.75, "starts_relaxed": {"by the learned potential": 32, "by DFT, until clearly higher": 5}, "in_PBE0-D3(BJ)": {"bonds_to_the_centre": [{"ligand": "OH", "count": 2, "distances_Å": {"Lu–O": 1.961}, "bond_order": 1.04, "relaxed_force_constant_N_per_m": 329, "ligand's_intrinsic_charge_e": -0.43}], "angles_degrees": {"O–Lu–O": [122]}, "centre's_charge_e": {"intrinsic": 0.87, "Bader": 1.5}, "centre's_intrinsic_spin_population": 0.98, "dipole_moment_D": 0.48, "highest_filled_level_eV": -4.42, "orbital_gap_eV": 2.48, "zero_point_energy_kJ_per_mol": 64.2, "entropy_at_298_K_J_per_mol_K": 315, "strongest_harmonic_infrared_bands_[cm⁻¹,km/mol]": [[298, 171], [343, 242], [612, 122], [644, 49], [4014, 247]], "atoms_Å": "Lu 0.000 0.000 0.000; O 0.972 -1.702 -0.068; H 1.667 -2.348 0.000; O 0.863 1.659 0.591; H 1.518 2.273 0.906"}}, {"species": "OH", "name": "hydroxyl radical", "formula": "HO", "smiles": "[OH]", "spin": "doublet", "⟨S²⟩_in_ωB97M-V": 0.753}], "run_times": ["search over shapes, conformers and spins, with the learned potential OrbMol-v2, 3 runs (2 to 7 atoms): 14 to 38 s each on 4 vCPUs (AMD EPYC, Intel Xeon).", "PBE0-D3(BJ) relaxations and vibrations, in the DFT code, 3 runs (2 to 7 atoms): 5 to 504 s each on 4 vCPUs (AMD EPYC).", "single points in four functionals, with PBE0's charges and bond orders, in the DFT code, 3 runs (2 to 7 atoms): 8 to 111 s each on 4 vCPUs (AMD EPYC).", "PBE0 single points without and with spin–orbit coupling, in the DFT code, 3 runs (2 to 7 atoms): 4 to 60 s each on 4 vCPUs (AMD EPYC).", "CCSD(T) in a triple-zeta basis, and MP2 in a quadruple-zeta one, in the DFT code, 2 runs (5 to 7 atoms): 39 to 87 s each on 8 vCPUs (AMD EPYC).", "CCSD(T) in a triple-zeta basis, and MP2 in a quadruple-zeta one, in the DFT code (2 atoms): 3 s on 4 vCPUs (AMD EPYC).", "PBE0-D3(BJ) single points of the two unrelaxed fragments, in the DFT code (5 atoms): 9 s on 4 vCPUs (AMD EPYC)."]}